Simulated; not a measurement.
{"formula": "MgO", "space_group": "Fm-3m", "property": "relaxed structure and ground state", "method": {"name": "r²SCAN", "program": "dft", "in_general": "The crystal is relaxed with density functional theory in a plane-wave PAW code, using r²SCAN, a meta-GGA functional, with spin. DFT starts from a learned potential's guess (PET-MAD or PET-OMat) where that lies near the starting structure, and from the starting structure too where the guess goes far. A few collinear magnetic orders are tried wherever a moment survives, and the relaxation keeps the starting symmetry unless such an order lowers it. All this is at 0 K, for perfectly ordered crystals, without zero-point energy, spin–orbit coupling, a Hubbard U or long-range dispersion forces."}, "structure": {"cell": {"a": 4.204}, "sites": [["Mg", "4a", 0, 0, 0], ["O", "4b", 0.5, 0.5, 0.5]], "relaxed_in": "r²SCAN", "starting_structure": "a measured one from the Crystallography Open Database", "before_relaxation": {"space_group": "Fm-3m", "cell": {"a": 4.212}, "sites": [["Mg", "4a", 0, 0, 0], ["O", "4b", 0.5, 0.5, 0.5]]}}, "values": {"volume_Å3_per_atom": 9.29, "density_g_per_cm3": 3.6, "formation_energy_eV_per_atom": -2.973, "cohesive_energy_eV_per_atom": 5.25, "band_gap_eV": 5.68, "least_direct_gap_eV": 5.68, "magnetic_order": "none"}, "measured": ["Measured at 298 K: a = 4.212 Å (Fiquet et al., Physics and Chemistry of Minerals, 1999; COD 9006768). The relaxed volume is 0.6% smaller."], "notes_on_the_results": {"notes": ["Relaxed MgO: space group Fm-3m, 2 atoms in the primitive cell, 9.29 Å³ per atom, 3.60 g/cm³", "Neighbours: Mg has 6 O at 2.10 Å [MgO₆ octahedron]. O has 6 Mg at 2.10 Å. The shortest Mg–Mg distance is 2.97 Å.", "Formation energy: −2.973 eV per atom, from hcp Mg (space group P6_3/mmc) and O₂ molecules.", "Cohesive energy: 5.25 eV per atom, from free atoms. The elements' own are Mg 1.71, O 2.84.", "Magnetism: no moments survive from a start with parallel spins.", "Band gap (r²SCAN): 5.68 eV, direct, at Γ."]}, "run_times": {"this_calculation": ["r²SCAN single point, 2 runs (2 atoms): 1 s (8×8×8 k-mesh, spin-polarised) and 1 s (2,000 k-points) on 4 vCPUs (Intel Xeon).", "r²SCAN relaxation (2 atoms, 8×8×8 k-mesh, 4 steps): 2 s on 4 vCPUs (Intel Xeon).", "r²SCAN single point with band energies, 2 runs (2 atoms, 8×8×8 k-mesh): 1 s (bands at 108 k-points) and 1 s (bands at 2 k-points) on 4 vCPUs (Intel Xeon).", "Together these used 24 vCPU-seconds."]}}